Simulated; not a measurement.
{"formula": "KTcH2Br8", "space_group": "P-1", "property": "effective masses", "method": {"name": "r²SCAN+rVV10 without spin–orbit coupling or phonons, as the bare bands' conductivity masses, averaged over each edge's carriers at 300 K", "program": "The DFT code and BoltzTraP2 26.3.1"}, "notes": ["A carrier's mass is the harmonic mean over directions.", "The distance to the next band is the least at one k-point, among the states within 0.1 eV of the edge.", "The moments are held in their order, which a real crystal may have lost at 300 K. Another order, even of nearly the same energy, can halve or double a heavy mass.", "Values are capped at 50 mₑ. A heavier mass is only rough, and the interpolation's noise can make it far too light.", "The remaining notes are on the crystal's structure and ground state.", "Without a U, the gap in r²SCAN+rVV10 of a compound with moments on an open d shell can be several times too narrow.", "r²SCAN+rVV10 can choose the wrong magnetic order, or give one to a crystal that really has none."], "caution": "Some of these results are doubtful; see the notes after them.", "values": {"electron_mass_mₑ": 3.3, "electron_masses_by_direction_mₑ": {"along a": 1.1, "at 8° from [011]": "over 50", "at 4° from [01−1]": "over 50"}, "electron_mass_within_layers_mₑ": 2.2, "electron_density_of_states_mass_mₑ": 5.4, "effective_density_of_conduction_states_at_300_K_per_cm3": 3.1e+20, "distance_to_the_next_conduction_band_of_its_spin_eV": 0.94, "hole_mass_mₑ": 7.5, "hole_masses_by_direction_mₑ": {"at 18° from a": 3.7, "at 19° from [1−10]": 8.1, "normal to the ab plane": "over 50"}, "hole_mass_within_layers_mₑ": 6.6, "hole_density_of_states_mass_mₑ": 6.2, "effective_density_of_valence_states_at_300_K_per_cm3": 3.9e+20, "distance_to_the_next_valence_band_of_its_spin_eV": 0.05}, "structure": {"cell": {"a": 6.318, "b": 7.588, "c": 7.934, "alpha": 70.36, "beta": 85.97, "gamma": 86.06}, "sites": [["K", "1a", 0, 0, 0], ["Tc", "1g", 0, 0.5, 0.5], ["H", "2i", 0.3158, 0.306, 0.1574], ["Br", "2i", 0.1306, 0.5578, 0.1786], ["Br", "2i", 0.1517, 0.1721, 0.5789], ["Br", "2i", 0.3398, 0.6097, 0.563], ["Br", "2i", 0.422, 0.1348, 0.1409]], "relaxed_in": "r²SCAN+rVV10", "starting_structure": "a calculated one from the Alexandria database"}, "ground_state": {"method": "r²SCAN+rVV10", "program": "dft", "energy_above_hull_meV_per_atom": 68, "magnetic_order": "antiferromagnetic"}, "notes_on_the_results": {"notes": ["Electrons: 1.10 mₑ along a, 110 at 8° from [011] and 220 at 4° from [01−1], with a harmonic mean of 3.25. Within the layers the mass runs from 1.10 mₑ along a to 220 along [01−1], with a harmonic mean of 2.19, or 2.15 with the heavier counted as 50. Their density-of-states mass, with all bands and valleys, is 5.39 mₑ. At the edge's own wavevector, the next band of its spin lies 1.05 eV higher. Among the states within 0.1 eV of the edge, that vertical distance falls to about 0.94 eV.", "Holes: 3.67 mₑ at 18° from a, 8.10 at 19° from [1−10] and 190 normal to the ab plane, with a harmonic mean of 7.48. Within the layers the mass runs from 3.83 mₑ at 6° from a to 23.7 at 6° from [01−1], with a harmonic mean of 6.60. Their density-of-states mass, with all bands and valleys, is 6.20 mₑ. At the edge's own wavevector, the next band of its spin lies 0.17 eV lower. Among the states within 0.1 eV of the edge, that vertical distance falls to about 0.05 eV.", "The gap of these bands, 0.54 eV, is well under HSE06's, 1.38, so their edges may be other states than the real ones, or have other shapes.", "The magnetic cell is twice as large as the crystal's primitive cell. That folds the bands, so the next band can be the same one, brought from another wavevector."], "on_the_method": {"known_error": "We have no test on magnets or on bands as narrow as its electrons' and holes', whose masses depend strongly on the functional, and whose real carriers often hop as small polarons."}}, "run_times": {"this_property": ["r²SCAN+rVV10 single point with band energies, 5 runs (24 atoms, 60 k-points, spin-polarised): from 59 s (bands at 50 k-points) to 2.9 min (bands at 320 k-points) on 16 vCPUs (Intel Xeon), summing to 8.8 min.", "BoltzTraP2, band interpolation and Boltzmann transport (24 atoms, 16 bands, 360 irreducible k-points): 6 s on 4 vCPUs (Intel Xeon).", "Together these used 2.4 vCPU-hours."]}}